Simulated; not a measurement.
{"reaction": "CoCp2 + H2 → CoCpH + CpH", "what": "Exchange of Cp in bis(cyclopentadienyl)cobalt with H2, in the gas", "ligands": {"Cp": "cyclopentadienyl"}, "about": "Each species is calculated as one uncharged molecule in vacuum, in its lowest form found, whatever its form in a real solid, liquid or vapour. Molecules are chosen to fill series, and some have never been made.", "series": ["Exchange of Cp in MCp2 with H2, in the gas", "Exchange of X in CoX2 with H2, in the gas", "Exchange of Cp in CoCp2 with a co-reactant, in the gas"], "method": {"program": "The DFT code, in Gaussian basis sets, with all electrons and scalar relativity (X2C).", "structures": "Shapes, conformers and spins were searched with the learned potential OrbMol-v2. The lowest few of each spin were then relaxed in PBE0-D3(BJ), which also gave the harmonic vibrations. That used x2c-TZVPPall on C and H, and the energies' basis on other atoms.", "energies": "Single points on those structures, each with a search for lower electronic states, in x2c-TZVPPall (quadruple zeta from K on) with added diffuse functions, and with no counterpoise correction. Open shells are unrestricted, and so is a singlet where that lowers it. Each species has the spin that is lowest in ωB97M-V, which is the main method. ωB97M(2) is a double hybrid. Its second-order term can fail badly for a partly filled d shell, above all in the first row.", "CCSD(T)": "On restricted Hartree–Fock orbitals, in x2c-TZVPPall, plus MP2's change on going to x2c-QZVPPall with added diffuse functions. Hf to Hg instead have cc-pwCVTZ-PP and cc-pwCVQZ-PP, with core potentials. The valence is correlated, with any shells just under it, and the rest is frozen. It isn't extrapolated to a complete basis.", "thermal_terms": "An ideal gas at 1 bar, of rigid rotors with PBE0-D3(BJ)'s unscaled harmonic vibrations. The entropy of modes under about 100 cm⁻¹ is damped by Grimme's formula. Only one conformer counts, so entropies and free energies of floppy molecules are rough. All the methods share these terms, and the spin–orbit shift.", "charges_and_bond_orders": "Intrinsic charges and spin populations come from the DFT code's own form of intrinsic atomic orbitals, and bond orders are Wiberg–Mayer indices in similar orbitals.", "spin_orbit_coupling": "Only degenerate radicals' first-order lowering is counted, from their PBE0 orbitals, or for a free atom from the DFT code's built-in PBE atom."}, "check_against_measurements": "This reaction counts as unchecked, as the check had too few cases like it. On 30 measured exchange enthalpies (nearly all the mean, per ligand, of replacing all of a centre's halides, methyls or hydrides with HF or water), ωB97M-V is off by a mean of 5 kJ/mol (11%), and passes the marks that were set beforehand.", "check_of_the_search": "Of 139 random reactions that were searched again, with 2.5 times the effort and other random starts, 0 of 263 species and 2 of 32 saddles came out over 4 kJ/mol lower. The largest fall in a barrier was 41 kJ/mol (13%). The reaction enthalpies moved by a mean of 0.1 kJ/mol (0.04%). That leaves out 1 whose repeat hadn't ended.", "doubts": ["Some of these results are doubtful; see the notes after them."], "products_less_reactants": {"enthalpy_at_298_K_kJ_per_mol": {"ωB97M-V": 147.2, "PBE0-D3(BJ)": 144.7, "r²SCAN-D4": 198.5, "ωB97M(2)": 287.4, "CCSD(T)": 214.9}, "agreement": "The 5 values agree on its sign. They span 143 kJ/mol, or 97% of ωB97M-V's.", "its_parts_kJ_per_mol": {"ωB97M-V electronic energy": 138.4, "spin–orbit shift": 2.1, "PBE0-D3(BJ) zero-point energy": 13.3, "heating to 298 K": -6.6}, "PBE0-D3(BJ)_entropy_at_298_K_J_per_mol_K": 81, "ωB97M-V_Gibbs_energy_at_1_bar_kJ_per_mol": {"298 K": 123, "500 K": 106, "700 K": 90}, "D3(BJ)_dispersion's_part_of_PBE0's_value_kJ_per_mol": 12.9}, "barrier": {"path": "One step, in the reactant's spin, in which one molecule of the co-reactant binds to the centre, and passes a hydrogen to the leaving ligand's donor atom. No other mechanism was searched, and one may be faster. Oxidative addition followed by reductive elimination, a common path on a centre with d electrons to spare, wasn't searched. No saddle in the product's spin was searched, nor the crossing to it, so the real rate may be higher or lower by powers of ten.", "search": "It's the lowest found in 24 tries with the learned potential OrbMol-v2, refined in PBE0-D3(BJ). Only the potential's own saddle, which lies close by, was followed downhill to both sides.", "check_against_measurements": "This kind of step is unchecked, as the check had no such case. A check on 9 measured activation energies (of β-hydride elimination from alkyls of B, Al and Ga, and of the decay of SiH4, Si2H6 and GeH4) missed its marks, as only 5 gave a saddle in PBE0. With ωB97M-V added for such saddles, 9 of the same cases give one, and ωB97M-V is off by a mean of 10 kJ/mol (6.3%), and most on Si2H6, whose saddle lies under its products. Its changes between like molecules are 83% off, and too few are clear for a verdict.", "notes": ["The saddle is a doublet, and leads to products of that spin or to their complex. Reaching the quartet product needs a change of spin, and a saddle in that spin may lie lower."], "from_the_separate_reactants_to_the_saddle_without_tunnelling": {"enthalpy_at_298_K_kJ_per_mol": {"ωB97M-V": 153.5, "PBE0-D3(BJ)": 133.3, "r²SCAN-D4": 127.9, "ωB97M(2)": 165.8, "CCSD(T)": 159.4}, "agreement": "The 5 values agree on its sign. They span 38 kJ/mol, or 25% of ωB97M-V's.", "its_parts_kJ_per_mol": {"ωB97M-V electronic energy": 149.4, "spin–orbit shift": 2.1, "PBE0-D3(BJ) zero-point energy": 10.9, "heating to 298 K": -8.9}, "PBE0-D3(BJ)_entropy_at_298_K_J_per_mol_K": -105, "ωB97M-V_Gibbs_energy_at_1_bar_kJ_per_mol": {"298 K": 185, "500 K": 207, "700 K": 231}, "D3(BJ)_dispersion's_part_of_PBE0's_value_kJ_per_mol": -5.2}, "saddle_in_PBE0-D3(BJ)": {"imaginary_wavenumber_cm⁻¹": 1100, "breaking": [{"bond": "H–H", "length_Å": 1.238, "order": 0.25}, {"bond": "Co–C", "length_Å": 2.543, "order": 0.09}], "forming": [{"bond": "C–H", "length_Å": 1.387, "order": 0.47}, {"bond": "Co–H", "length_Å": 1.5, "order": 0.48}], "moving_hydrogen's_intrinsic_charge_e": 0.12, "centre's_intrinsic_charge_e": 0.83, "atoms_Å": "Co 0.000 0.000 0.000; C 0.889 0.705 1.805; C 1.844 0.182 0.908; C 1.832 0.978 -0.286; C 0.830 1.948 -0.137; C 0.220 1.756 1.139; H 0.656 0.316 2.783; H 2.496 -0.657 1.095; H 2.463 0.832 -1.148; H 0.540 2.682 -0.872; H -0.599 2.335 1.536; C -1.699 -0.653 -1.776; C -2.100 -2.005 -1.514; C -2.309 -2.127 -0.162; C -2.194 -0.849 0.451; C -1.945 0.109 -0.544; H -1.652 -0.196 -2.755; H -2.018 -2.817 -2.222; H -2.486 -3.051 0.369; H -2.415 -0.631 1.486; H -2.180 1.163 -0.504; H 0.325 -1.381 -0.486; H -0.400 -0.946 -1.390"}}, "rates": {"method": "Transition-state theory for this one path, with no tunnelling or recrossing, for a free precursor molecule in 100 Pa of the co-reactant. It's capped where the step or its reverse would outrun the collisions of hard spheres 5 Å across. Oxidative addition followed by reductive elimination, a common path on a centre with d electrons to spare, wasn't searched. No saddle in the product's spin was searched, nor the crossing to it, so the real rate may be higher or lower by powers of ten. It's the forward rate alone, in the high-pressure limit, so a small molecule at a reactor's pressure can be far slower, and a surface far faster. The rates aren't checked against measurements, and an error of 10 kJ/mol changes one 8-fold at 300 °C. The methods share their entropies, whose error can be tenfold too, and isn't in the spread.", "200 °C": {"log10_of_the_rate_per_s": {"ωB97M-V": -12.5, "PBE0-D3(BJ)": -10.3, "r²SCAN-D4": -10.8, "ωB97M(2)": -20.6, "CCSD(T)": -13.2}, "spread_across_methods_in_powers_of_ten": 10.3, "in_ωB97M-V": {"set_by": "the saddle", "ΔH_kJ_per_mol": 150, "log10_of_the_prefactor_of_exp(−ΔH/RT)_per_s": 4.0}}, "300 °C": {"log10_of_the_rate_per_s": {"ωB97M-V": -9.6, "PBE0-D3(BJ)": -7.7, "r²SCAN-D4": -7.2, "ωB97M(2)": -15.2, "CCSD(T)": -10.1}, "spread_across_methods_in_powers_of_ten": 7.9, "in_ωB97M-V": {"set_by": "the saddle", "ΔH_kJ_per_mol": 149, "log10_of_the_prefactor_of_exp(−ΔH/RT)_per_s": 4.0}}, "400 °C": {"log10_of_the_rate_per_s": {"ωB97M-V": -7.5, "PBE0-D3(BJ)": -5.9, "r²SCAN-D4": -5.5, "ωB97M(2)": -11.3, "CCSD(T)": -8.0}, "spread_across_methods_in_powers_of_ten": 5.8, "in_ωB97M-V": {"set_by": "the saddle", "ΔH_kJ_per_mol": 148, "log10_of_the_prefactor_of_exp(−ΔH/RT)_per_s": 4.0}}}, "species": [{"species": "CoCp2", "name": "bis(cyclopentadienyl)cobalt", "formula": "C10H10Co", "spin": "doublet", "⟨S²⟩_in_ωB97M-V": 0.768, "spins_tried": ["doublet", "quartet"], "electronic_energies_of_other_low_spins_over_this_one_kJ_per_mol": {"quartet": {"ωB97M-V": 11.2, "PBE0-D3(BJ)": 14.5, "r²SCAN-D4": 54.6, "ωB97M(2)": 133.2}}, "starts_relaxed": {"by the learned potential": 66, "by DFT, until clearly higher": 2}, "in_PBE0-D3(BJ)": {"bonds_to_the_centre": [{"ligand": "Cp", "count": 2, "binds": "by 5 of its 5 possible donor atoms", "distances_Å": {"Co–C": [2.072, 2.074, 2.117, 2.119, 2.133]}, "sum_of_those_bonds'_orders": 1.24, "ligand's_intrinsic_charge_e": -0.47}], "angles_degrees": {"Cp–Co–Cp": [180]}, "centre's_charge_e": {"intrinsic": 0.94, "Bader": 0.75}, "centre's_intrinsic_spin_population": 0.89, "dipole_moment_D": 0.0, "highest_filled_level_eV": -4.39, "orbital_gap_eV": 3.19, "zero_point_energy_kJ_per_mol": 439.0, "entropy_at_298_K_J_per_mol_K": 394, "strongest_harmonic_infrared_bands_[cm⁻¹,km/mol]": [[801, 152], [848, 18], [1018, 22], [1043, 32], [1409, 25]], "atoms_Å": "Co 0.000 0.000 0.000; C 1.232 0.303 1.697; C 1.969 -0.342 0.699; C 1.959 0.498 -0.463; C 1.284 1.697 -0.147; C 0.759 1.543 1.156; H 1.006 -0.083 2.678; H 2.422 -1.319 0.766; H 2.431 0.266 -1.405; H 1.105 2.525 -0.814; H 0.144 2.259 1.679; C -1.231 -0.304 -1.697; C -0.759 -1.544 -1.156; C -1.285 -1.697 0.147; C -1.960 -0.497 0.462; C -1.969 0.342 -0.699; H -1.005 0.082 -2.679; H -0.144 -2.260 -1.679; H -1.106 -2.524 0.815; H -2.432 -0.265 1.405; H -2.421 1.319 -0.767"}}, {"species": "H2", "name": "hydrogen", "formula": "H2", "smiles": "[H][H]", "spin": "singlet"}, {"species": "CoCpH", "name": "(cyclopentadienyl)hydridocobalt", "formula": "C5H6Co", "spin": "quartet", "⟨S²⟩_in_ωB97M-V": 3.763, "spins_tried": ["doublet", "quartet"], "electronic_energies_of_other_low_spins_over_this_one_kJ_per_mol": {"broken-symmetry doublet (a mixture of spins, with ⟨S²⟩ = 1.03 in ωB97M-V)": {"ωB97M-V": 65.2, "PBE0-D3(BJ)": 65.4, "r²SCAN-D4": 36.8, "ωB97M(2)": 11.2}}, "starts_relaxed": {"by the learned potential": 50, "by DFT, until clearly higher": 2}, "in_PBE0-D3(BJ)": {"bonds_to_the_centre": [{"ligand": "Cp", "count": 1, "binds": "by 5 of its 5 possible donor atoms", "distances_Å": {"Co–C": [2.166, 2.167, 2.239, 2.239, 2.286]}, "sum_of_those_bonds'_orders": 0.83, "ligand's_intrinsic_charge_e": -0.64}, {"ligand": "H", "count": 1, "distances_Å": {"Co–H": 1.564}, "bond_order": 0.75, "relaxed_force_constant_N_per_m": 191, "ligand's_intrinsic_charge_e": -0.41}], "angles_degrees": {"Cp–Co–H": [148]}, "centre's_charge_e": {"intrinsic": 1.05, "Bader": 0.85}, "centre's_intrinsic_spin_population": 2.75, "dipole_moment_D": 1.87, "highest_filled_level_eV": -6.63, "orbital_gap_eV": 4.55, "zero_point_energy_kJ_per_mol": 234.9, "entropy_at_298_K_J_per_mol_K": 332, "strongest_harmonic_infrared_bands_[cm⁻¹,km/mol]": [[290, 58], [417, 79], [811, 78], [824, 69], [1838, 210]], "atoms_Å": "Co 0.000 0.000 0.000; C -2.000 0.797 0.615; C -1.001 1.106 1.571; C -0.514 -0.119 2.101; C -1.216 -1.175 1.468; C -2.132 -0.607 0.556; H -2.552 1.510 0.022; H -0.684 2.096 1.862; H 0.239 -0.226 2.867; H -1.065 -2.229 1.639; H -2.787 -1.153 -0.105; H 0.489 -0.422 -1.424"}}, {"species": "CpH", "name": "cyclopentadiene", "formula": "C5H6", "smiles": "C1=CCC=C1", "spin": "singlet"}], "notes_on_the_results": {"doubts": ["ωB97M-V's reaction energy is 68 kJ/mol below CCSD(T)'s 206 (both electronic), so the main value is unsure.", "The reaction energy by ωB97M(2) lies 89 kJ/mol outside the range of ωB97M-V, PBE0-D3(BJ) and r²SCAN-D4. Either side may be wrong, as where one determinant describes a species badly.", "In ωB97M-V the quartet of CoCp2 is only 11 kJ/mol higher, which is too little to be sure of its spin.", "CCSD(T) is unsure for CoCp2, whose T1 diagnostic is 0.043.", "CCSD(T) is unsure for the saddle, whose T1 diagnostic is 0.045."]}, "run_times": ["search over shapes, conformers and spins, with the learned potential OrbMol-v2, 4 runs (2 to 21 atoms): 10 to 182 s each on 4 vCPUs (AMD EPYC, Intel Xeon).", "PBE0-D3(BJ) relaxations and vibrations, in the DFT code (21 atoms): 856 s on 8 vCPUs (AMD EPYC).", "single points in four functionals, with PBE0's charges and bond orders, in the DFT code, 3 runs (21 to 23 atoms): 514 to 561 s each on 8 vCPUs (AMD EPYC).", "PBE0-D3(BJ) relaxations and vibrations, in the DFT code, 3 runs (2 to 12 atoms): 3 to 448 s each on 4 vCPUs (AMD EPYC).", "single points in four functionals, with PBE0's charges and bond orders, in the DFT code, 4 runs (2 to 12 atoms): 10 to 315 s each on 4 vCPUs (AMD EPYC).", "CCSD(T) in a triple-zeta basis, and MP2 in a quadruple-zeta one, in the DFT code, 2 runs (21 to 23 atoms): 126 to 161 s each on one H200.", "CCSD(T) in a triple-zeta basis, and MP2 in a quadruple-zeta one, in the DFT code (2 atoms): 3 s on 4 vCPUs (AMD EPYC).", "CCSD(T) in a triple-zeta basis, and MP2 in a quadruple-zeta one, in the DFT code (12 atoms): 476 s on 16 vCPUs (AMD EPYC).", "CCSD(T) in a triple-zeta basis, and MP2 in a quadruple-zeta one, in the DFT code (11 atoms): 24 s on 8 vCPUs (AMD EPYC).", "search for the saddle point, with the learned potential OrbMol-v2 (23 atoms): 344 s on 4 vCPUs (AMD EPYC).", "PBE0-D3(BJ) saddle search and vibrations, in the DFT code (23 atoms): 364 s on 8 vCPUs (AMD EPYC)."]}